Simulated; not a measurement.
{"formula": "YPd2Al", "space_group": "P6_3/mmc", "property": "surface energy and work function", "of": {"face": "(0 0 0 1)", "terminations": ["Y, with Pd at 1.58 Å beneath it as cut", "Pd, with Al at 0.71 Å beneath it as cut"]}, "method": {"name": "r²SCAN on a slab", "program": "dft", "known_error": "In our r²SCAN tests, work functions were 0.2 eV too low on average and up to 0.7 (37 faces of 16 crystals), and five elements' mean surface energies within 21% of measurement; compounds' are untested."}, "notes": ["The surface stress is rough: in our test on one face of a metal, it went from 0.8 to 1.9 N/m with the mesh and the thickness.", "The cut breaks 24.5 Y–Pd (2.96 to 3.00 Å), 18.3 Y–Al (3.40 Å) and 6.1 Pd–Pd (3.15 Å) bonds per nm², for the two new faces together.", "The slab's two sides differ, so its energy and stress are their means, and any pair of numbers is in the order of the terminations.", "The slab is bare and stoichiometric. A learned potential (PET-OMat) chose its cut and starting positions, from which r²SCAN relaxed it, with its middle held. A reconstruction may have been missed, and no other thickness was tried."], "caution": "The crystal's structure or ground state is in some doubt; see the notes after the results.", "values": {"mean_surface_energy_J_per_m2": 1.38, "work_function_eV": [2.57, 4.44], "mean_tensile_surface_stress_averaged_over_directions_N_per_m": 0.7, "outer_atoms_move_out_from_slab_middle_A": [{"Y": -0.17}, {"Pd": -0.17}]}, "structure": {"cell": {"a": 4.345, "c": 9.15}, "sites": [["Y", "2c", "1/3", "2/3", 0.25], ["Pd", "4f", "1/3", "2/3", 0.5777], ["Al", "2a", 0, 0, 0]], "relaxed_in": "r²SCAN", "starting_structure": "a calculated one from the Materials Project", "slab": {"atoms": 16, "thickness_A": 18.3, "surface_cell": {"a": 4.35, "b": 4.35, "gamma": 120.0}}}, "ground_state": {"method": "r²SCAN", "program": "dft", "energy_above_hull_meV_per_atom": 0, "magnetic_order": "none"}, "notes_on_the_results": {"notes": ["The remaining notes are on the crystal's structure and ground state.", "Learned potentials relaxed some other structures of this formula and put them higher, and DFT didn't calculate them, so one may still be lower."]}, "run_times": {"this_property": ["The learned potential PET-OMat, first guess at the structure, which DFT may not use (8 atoms): 7 s on 4 vCPUs (Intel Xeon).", "The learned potential PET-OMat, screening and relaxations of candidate slabs, 3 runs (at most 112 atoms): from 41 s (1 face) to 3.4 min (13 faces) on 16 vCPUs (AMD EPYC), summing to 4.8 min.", "r²SCAN relaxation in a fixed cell, 5 runs (cell with vacuum): from 19 s (16 atoms, 81 k-points, 5 steps) to 74 s (48 atoms, 18 k-points, 6 steps) on 16 vCPUs (AMD EPYC), summing to 3.6 min.", "r²SCAN single point, 6 runs: from 19 s (16 atoms, 169 k-points, cell with vacuum) to 77 s (24 atoms, 78 k-points, cell with vacuum) on 16 vCPUs (AMD EPYC), summing to 4.9 min.", "r²SCAN single point, 3 runs (8 atoms): from 21 s (1,352 k-points) to 2.3 min (1,482 k-points) on 4 vCPUs (AMD EPYC), summing to 3.7 min.", "Together these used 3.8 vCPU-hours.", "These runs were for 5 cuts of its faces together."]}}